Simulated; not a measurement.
{"formula": "K2LiGaBi2", "space_group": "Ibam", "property": "electric field gradients and quadrupole couplings", "method": {"name": "r²SCAN+rVV10", "program": "dft", "known_error": "In our tests on 74 crystals, 83 quadrupole couplings of various elements lay typically 10% from the measured ones, and within 25% four times in five, though small ones can be far off."}, "notes": ["The gradients are for atoms at rest. Vzz is the tensor's principal value of largest size. A coupling is the size of eQVzz/h, for the isotope's tabulated quadrupole moment Q (Stone, IAEA, INDC(NDS)-0833, 2021, and for Bi arXiv:2503.19488). The gradients are calculated with harder PAW data than usual, which can change the gradients at elements other than Bi by about a tenth.", "Spin–orbit coupling is left out, which can move the gradients at and beside Bi. In our tests it moved some heavy elements' by next to nothing, and Bi's in Bi₂Se₃ by over half.", "The remaining notes are on the crystal's structure and ground state.", "Without spin–orbit coupling, the gap in r²SCAN+rVV10 of a compound of Pb, Bi or Po can be far wider than the real one, as it is in PbTe and Bi₂Te₃.", "With spin–orbit coupling a gap in r²SCAN+rVV10 is usually too narrow, so it needn't be nearer the real one than the gap without."], "structure": {"cell": {"a": 6.798, "b": 15.937, "c": 6.923}, "sites": [["K", "8j", 0.2397, 0.167, 0], ["Li", "4a", 0, 0, 0.25], ["Ga", "4b", 0.5, 0, 0.25], ["Bi", "8j", 0.2306, 0.4004, 0]], "relaxed_in": "r²SCAN+rVV10", "starting_structure": "a calculated one, made by putting other elements into a structure from the Materials Project or the Crystallography Open Database and relaxing it with the learned potential PET-OMat"}, "values": {"sites": {"K": {"Vzz_1e21_V_per_m2": -0.88, "asymmetry": 0.32, "isotope": "39K", "quadrupole_coupling_size_MHz": 1.28, "highest_NQR_line_MHz": 0.649}, "Li": {"Vzz_1e21_V_per_m2": -0.06, "asymmetry": 0.55, "isotope": "7Li", "quadrupole_coupling_size_MHz": 0.058, "highest_NQR_line_MHz": 0.031}, "Ga": {"Vzz_1e21_V_per_m2": 1.68, "asymmetry": 0.32, "isotope": "69Ga", "quadrupole_coupling_size_MHz": 6.94, "highest_NQR_line_MHz": 3.53}, "Bi": {"Vzz_1e21_V_per_m2": -52.7, "asymmetry": 0.05, "Vzz_axis": "at 87° to its shortest bond (to Ga)", "isotope": "209Bi", "quadrupole_coupling_size_MHz": 538, "highest_NQR_line_MHz": 89.6}}}, "ground_state": {"method": "r²SCAN+rVV10", "program": "dft", "energy_above_hull_meV_per_atom": 0, "magnetic_order": "none"}, "notes_on_the_results": {"notes": ["Among the atoms of Bi, Vzz lies along 2 different directions.", "By Löwdin's projections, Bi's p orbital along the axis of Vzz holds 1.63 electrons, and the two across it 1.24 each on average. These counts move charge from anions to cations, so they compare only between sites with like neighbours, and to about 0.03 electron. In our tests such counts followed large changes of a gradient, but not always those of about 10%.", "The remaining notes are on the crystal's structure and ground state.", "Spin–orbit coupling takes the ground state's density of states at the Fermi level from 0.00 to 0.07 per eV per atom."]}, "run_times": {"this_property": ["r²SCAN+rVV10 single point with electric field gradients (12 atoms, 120 k-points, 800 eV cutoff): 4.0 min on 4 vCPUs (Intel Xeon).", "r²SCAN+rVV10 single point (12 atoms, 120 k-points): 56 s on 4 vCPUs (Intel Xeon).", "Together these used 20 vCPU-minutes."]}}